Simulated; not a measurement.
{"formula": "CaYNi4In2", "space_group": "Pmm2", "property": "orbital make-up of the electronic states", "method": {"name": "r²SCAN, with Löwdin's projections of the states", "program": "our DFT code", "known_error": "In our tests on 61 crystals, our DFT code and VASP agreed within 0.05 eV on a centre and 1 point on a share nine times in ten, but another choice of orbitals often changes a share by 10 to 60% of itself, and typically moves a centre by 0.1 eV, or by 0.3 for an early metal's d and 0.7 for a metal's p."}, "notes": ["Our DFT code projects the states on free atoms' orbitals, made orthogonal by Löwdin's method, and our own script averages over energy, so counts and shares are approximate.", "A shell's centre is the mean energy of the middle 80% of its filled states, over all its element's atoms, and its marks are the means around their 10% and 90% points. Its count includes its share of the bonds, so a formally empty shell has one too.", "Energies are from the Fermi level, and states are counted down to −12 eV, or −17 for Y 4d, In 5s and In 5p. A shell may have gaps between its marks, so its centre is a mean and needn't be a level. Weight in a distant band can pull a mark far out, and the centre too.", "Densities of states are of both spins, and are converged to about 5%, except beside narrow peaks and in dips. Those at the Fermi level are averaged over about 0.1 eV, so beside a steep edge they take in its tail.", "The rest of the states lies in shells that aren't named, such as most elements' outer s, or in no orbital, as between the atoms. Most metals' empty p shells aren't projected on, so their neighbours' counts and shares take in part of that weight.", "The empty d shell of Ca is projected on for the shares, and not for the counts.", "The d shells of Ca and Y are wide enough to take in part of the neighbours' states, so their weight in the filled states and at the Fermi level can be too high.", "These states are calculated without spin–orbit coupling, which would split In 5p."], "values": {"filled_shells": {"Y 4d": {"electrons_per_atom": 2.2, "centre_eV": -2.49, "lower_mark_eV": -5.5, "upper_mark_eV": -0.5}, "Ni 3d": {"electrons_per_atom": 8.9, "centre_eV": -1.73, "lower_mark_eV": -3.1, "upper_mark_eV": -0.6}, "In 5s": {"electrons_per_atom": 1.3, "centre_eV": -5.99, "lower_mark_eV": -7.8, "upper_mark_eV": -2.4}, "In 5p": {"electrons_per_atom": 2.5, "centre_eV": -2.61, "lower_mark_eV": -5.6, "upper_mark_eV": -0.6}}, "states_at_the_fermi_level_per_eV_per_atom": 0.7, "mean_states_per_eV_per_atom_in_ranges_from_the_fermi_level": {"−1.5 to 0 eV": 1.49, "−0.3 to 0 eV": 0.77, "0 to 0.3 eV": 0.64, "0 to 1.5 eV": 0.52}, "shares_at_the_fermi_level_percent": {"Ni 3d": 59, "In 5p": 14, "Y 4d": 10, "Ca 3d": 5, "In 5s": 2, "the rest": 11}, "states_at_the_fermi_level_per_eV_per_atom_of_its_element": {"Ca 3d": 0.28, "Y 4d": 0.56, "Ni 3d": 0.82, "In 5s": 0.046, "In 5p": 0.39}}, "structure": {"cell": {"a": 3.995, "b": 5.064, "c": 7.023}, "sites": [["Ca", "1a", 0, 0, 0], ["Y", "1b", 0, 0.5, 0.4427], ["Ni", "1a", 0, 0, 0.6135], ["Ni", "1b", 0, 0.5, 0.8183], ["Ni", "2h", 0.5, 0.2536, 0.7103], ["In", "1c", 0.5, 0, 0.3728], ["In", "1d", 0.5, 0.5, 0.0598]], "relaxed_in": "r²SCAN", "starting_structure": "a calculated one from the Open Quantum Materials Database"}, "ground_state": {"method": "r²SCAN", "program": "our DFT code", "energy_above_hull_meV_per_atom": 48, "magnetic_order": "none"}, "notes_on_the_results": {"notes": ["Within 1.5 eV of the Fermi level the density of states, per eV and atom and averaged over about 0.1 eV, is highest (2.84) at −0.85 eV. It stays above half of that from −1.33 to −0.63 eV. Within 1.5 eV of the Fermi level it is lowest (0.34) at +0.90 eV."]}, "run_times": {"this_property": ["Our DFT code, r²SCAN single point with density of states, 2 runs (8 atoms, 315 k-points, 2,210-point k-mesh for the density of states): 45 s each on 16 vCPUs (AMD EPYC).", "Of these, the runs added for the analysis of the shells (methods run: r²SCAN) used 12 vCPU-minutes.", "Of these, the runs added for the analysis of the Fermi level (methods run: r²SCAN) used 12 vCPU-minutes.", "A calculation may also rest on runs that weren't added for it."]}}